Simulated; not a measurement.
{"material": "amorphous Si₈₉Ge₁₁ oxide", "family": "silicate glasses and oxynitrides", "design": {"base": "Si", "second": "Ge", "second_percent": 11, "third": null, "third_percent": 0, "fourth": null, "fourth_percent": 0, "nitrogen": 0}, "nominal_atomic_percent": {"Ge": 3.67, "O": 66.67, "Si": 29.67}, "method": "The learned potential PET-MAD-S 1.6 cooled 6 melts of about 100 atoms (starting temperature 4400 to 4500 K) at 97 to 99 K/ps, with its pressure corrected to DFT's, to 45% of their starting temperature, and then to 300 K in a few ps. r²SCAN+rVV10 then relaxed each glass's atoms and volume at 0 K. Springs kept the hot anions from pairing. So fast a quench leaves more disorder than a real glass has, and the composition may really crystallise or unmix. VASP then calculated the cells in r²SCAN+rVV10 at one k-point, without spin. A cell counts as relaxed if no force is over 0.15 eV/Å. A learned potential proposes how the ions follow a strain or a field, and directions in which it slides are pinned. That can leave one cell's modulus a fifth too high. The moduli are Voigt's averages, an upper bound. Neighbours are counted within 1.32 times the cation's usual distance to its three nearest anions, and their means are over the cations. The mean bond length averages each kind of bond's median. The formation energy is from the elements' crystals and molecules, whose runs had their own cutoff and k-meshes, with no correction. The electrons' responses are plain r²SCAN's. The spectrum is of independent electrons on a finer mesh, with the empty bands raised by HSE06's shift. Tauc's line is fitted where α is 30,000 to 100,000 per cm, and no gap is given where it ends well below the cells' lowest transitions. The index is at 633 nm, from ε∞ in a finite field, with that spectrum's dispersion.", "check_against_measurements": {"summary": "Against measurements on dense films and bulk glasses of oxides and oxynitrides, this method's mean error, and its root-mean-square error in a change, were: density 1% low and 5% (45 cases); Young's modulus 18% low and 21% (29 cases); index 1% high and 3% (34 cases); dielectric constant κ 3% low and 37% (76 cases); Tauc gap 13% low and 23% (31 cases, and 1 with no value). Over amorphous materials of all sorts, they were 1% high and 2% for 50 bond lengths, and 1% high and 13% for 53 coordination numbers. No formation energy or thermal conductivity was compared.", "properties": {"density": {"bar": "met", "least_change_taken_as_resolved": "12%"}, "Young's modulus": {"bar": "missed, with an error in a change of 21% (23% among films), against a bar of 11% and 64% for predicting no change", "least_change_taken_as_resolved": "26%"}, "refractive index": {"bar": "missed, with an error in a change of 4.1% among films, against a bar of 3.5% and 19% for predicting no change", "least_change_taken_as_resolved": "7%"}, "dielectric constant κ": {"bar": "missed, with an error in a change of 37% (45% among films), against a bar of 15% and 90% for predicting no change", "least_change_taken_as_resolved": "57%"}, "Tauc gap": {"bar": "missed, with an error in a change of 23%, against a bar of 9% and 39% for predicting no change", "least_change_taken_as_resolved": "26%"}, "mean bond length": {"bar": "missed, with an error in a change of 2.7% among films, against a bar of 2% and 22% for predicting no change", "least_change_taken_as_resolved": "4%"}, "mean coordination number": {"bar": "missed, with an error in a change of 13% (15% among films), against a bar of 10% and 69% for predicting no change", "least_change_taken_as_resolved": "17%"}}}, "density_g_per_cm3": {"mean": 2.391, "standard_error": 0.037, "cells": 6}, "youngs_modulus_gpa": {"mean": 65.36, "standard_error": 3.749, "cells": 6}, "refractive_index": {"mean": 1.49, "standard_error": 0.004, "cells": 4}, "static_dielectric_constant": {"mean": 4.03, "standard_error": 0.04, "cells": 4}, "tauc_gap_ev": {"mean": 5.878, "standard_error": 0.667, "cells": 4}, "mean_coordination": {"mean": 4.005, "standard_error": 0.005, "cells": 6}, "mean_bond_length_angstrom": {"mean": 1.635, "standard_error": 0.002, "cells": 6}, "formation_energy_ev_per_atom": {"mean": -2.828, "standard_error": 0.013, "cells": 6}, "reuss_lower_bound_on_youngs_modulus_gpa": 52.664, "neighbours": {"Ge": {"O": {"number": 4.0, "median_distance_angstrom": 1.752}}, "O": {"Ge": {"number": 0.22, "median_distance_angstrom": 1.752}, "Si": {"number": 1.782, "median_distance_angstrom": 1.621}}, "Si": {"O": {"number": 4.006, "median_distance_angstrom": 1.621}}}, "spectrum": {"note": "Near and below the gap it includes the defect states that so fast a quench leaves.", "photon_energy_ev": [4.9, 5.4, 5.9, 6.4, 6.9, 7.4, 7.9, 8.4, 8.9], "epsilon_2": [0.0, 0.0, 0.002, 0.011, 0.061, 0.157, 0.255, 0.33, 0.422]}, "notes_on_the_results": {"remarks": ["HSE06's highest filled and lowest empty levels at Γ, which may be a defect's, lie 6.27, 6.41, 5.45, 6.87 eV apart in the cells. It puts the six levels on each side of the gap 1.29 eV further apart, on average, than r²SCAN does.", "Tauc's line is fitted to the cells' mean r²SCAN spectrum of independent electrons, raised by that much, where α is 30,000 to 100,000 cm⁻¹. α first reaches 10,000 cm⁻¹ at 6.75 eV and 100,000 cm⁻¹ at 8.65 eV.", "The cells' own indices are 1.500, 1.486, 1.482, 1.492, and those cells' mean density is 2.444 g/cm³."]}, "run_times": ["melt and quench on the learned potential PET-MAD-S 1.6 (with VASP's single points, to correct its pressure), 6 runs (99 to 102 atoms): 4,852 to 7,692 s each on 4 vCPUs (AMD EPYC).", "r²SCAN+rVV10 relaxation in VASP, 6 runs (99 to 102 atoms): 429 to 1,337 s each on 16 vCPUs (AMD EPYC, Intel Xeon).", "r²SCAN response to a field in VASP, 4 runs (99 to 102 atoms): 747 to 2,047 s each on 16 vCPUs (AMD EPYC, Intel Xeon).", "r²SCAN+rVV10 force constants in VASP, 4 runs (99 to 102 atoms): 870 to 1,333 s each on 16 vCPUs (AMD EPYC, Intel Xeon).", "r²SCAN+rVV10 elastic constants in VASP, 6 runs (99 to 102 atoms): 1,480 to 2,246 s each on 16 vCPUs (AMD EPYC, Intel Xeon).", "HSE06 levels in VASP, 4 runs (99 to 102 atoms): 151 to 197 s each on 16 vCPUs (AMD EPYC, Intel Xeon).", "r²SCAN optical spectrum in VASP, 4 runs (99 to 102 atoms): 364 to 738 s each on 16 vCPUs (AMD EPYC, Intel Xeon).", "r²SCAN response to a field in VASP (again, by damped steps, as the Born charges had missed their sum rule), 2 runs (99 to 102 atoms): 1,596 to 3,075 s each on 16 vCPUs (AMD EPYC)."]}